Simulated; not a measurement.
{"formula": "InAsS3", "space_group": "Cmc2_1", "property": "point defect", "of": {"defect": "Se on As's site"}, "method": {"name": "HSE06 supercell at one k-point, with the atoms held where r²SCAN+rVV10 left them after a search in PBEsol, and corrected for its size", "program": "VASP 6.6.1, with our DFT code for the band gap and the permittivities, and pydefect 0.10.1 for the correction"}, "notes": ["Charges from +1 to −1 were calculated, in a supercell of 50 atoms whose images lie 9.7 Å apart. There, at one mean-value k-point, away from Γ, VASP relaxed eleven defect structures with PBEsol, and then, with r²SCAN+rVV10, the best at each charge that the defect held. A relaxation stops, often at its first step in the second functional, once it is predicted to gain under 4 meV more in the first or 8 meV in the second, and that gain is counted. One that runs out of steps may have up to 50 meV left. The size correction (after Kumagai and Oba) uses a static permittivity of 8 to 96 by axis.", "Only the nearest neighbours are listed, so longer bonds may be left out.", "The remaining notes are on the crystal's structure and ground state.", "The gap in r²SCAN+rVV10 is typically 20 to 30% too narrow, by our tests."], "values": {"host_band_gap_eV": 1.5, "stable_charges": [1, -1], "further_charges_may_be_stable": true, "transition_levels": [{"charges": "+1/-1", "above_valence_band_eV": 0.63, "below_conduction_band_eV": 0.87}]}, "structure": {"cell": {"a": 3.692, "b": 18.704, "c": 6.313}, "sites": [["In", "4a", 0, 0.164, 0], ["As", "4a", 0, 0.3546, 0.001], ["S", "4a", 0, 0.0803, 0.3419], ["S", "4a", 0, 0.2505, 0.6501], ["S", "4a", 0, 0.4137, 0.3225]], "relaxed_in": "r²SCAN+rVV10", "starting_structure": "a calculated one from the Alexandria database"}, "ground_state": {"method": "r²SCAN+rVV10", "program": "our DFT code", "energy_above_hull_meV_per_atom": 40, "magnetic_order": "none"}, "notes_on_the_results": {"notes": ["VASP then ran HSE06 on three of the defect's structures and on the perfect cell, with the atoms held. Those are the states that were stable in r²SCAN or might become so, and the hybrid hasn't tested any other charge. The valence-band top is the perfect cell's highest level, moved by r²SCAN's step from its k-point to the true top, and the gap of 1.5 eV is HSE06's by our DFT code.", "As the Fermi level rises through the gap, the defect's charge goes from +1 to −1. (+1/−1) lies 0.63 eV above the valence-band top and 0.87 eV below the conduction-band bottom. It takes more than one electron at once, but there the charge 0 lies 0.08 eV higher, so near that a negative U isn't shown.", "Counting from the valence-band top, the study from r²SCAN+rVV10's energies, in the same gap, has (+1/−1) at 0.66 eV.", "At a charge of +1, it has 3 S at 2.27 to 2.43 Å, where As had 3 S at 2.31 to 2.43 Å. At a charge of −1, it has 2 S at 2.23 Å, where As had 3 S at 2.31 to 2.43 Å (of which 1 S is now 2.97 Å away), and lies 0.8 Å off the site."], "on_the_method": {"known_error": "Twenty donors' levels were 0.13 eV from measured ones on average, but the eight deeper than 0.1 eV were 0.3 off and the worst 1.2."}}, "run_times": {"this_property": ["Our DFT code, r²SCAN single point, 2 runs (10 atoms): 10 s (40 k-points) and 15 s (200 k-points) on 4 vCPUs (AMD EPYC).", "Our DFT code, r²SCAN single point with band energies, 3 runs (10 atoms, 40 k-points): from 10 s (bands at 8 k-points) to 21 s (bands at 63 k-points) on 4 vCPUs (AMD EPYC), summing to 45 s.", "Our DFT code, HSE06 single point with band energies (10 atoms, 100 k-points, bands at 2 k-points): 2.2 min on 16 vCPUs (Intel Xeon).", "Our DFT code, r²SCAN single point with band energies (10 atoms, 135 k-points, bands at 4 k-points): 17 s on 4 vCPUs (Intel Xeon).", "Our DFT code, r²SCAN DFPT Γ-point phonons, permittivity and Born charges with their ground state (10 atoms, 60 k-points, 240-point k-mesh for the density and further k-points of its own for the field's response): 67 s on 16 vCPUs (Intel Xeon).", "pydefect, finite-size charge corrections, 12 runs: 2 to 3 s each on 4 vCPUs (Intel Xeon), summing to 28 s.", "Its runs, timed or not, include those on the perfect crystal, and the semilocal search for the defect's structures."]}}